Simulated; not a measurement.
{"formula": "Cu2MgSiSe2S2", "space_group": "Fmm2", "property": "Seebeck coefficient against doping and temperature", "of": {"carriers": "holes"}, "method": {"name": "Boltzmann equation at a constant relaxation time, on r²SCAN's bands with spin–orbit coupling", "program": "The DFT code and BoltzTraP2 26.3.1"}, "notes": ["BoltzTraP2 interpolated the bands from 283 k-points that symmetry leaves distinct, and misses further points near the edges by about 1 meV.", "Each mass is that of one parabolic band with as many holes and the same conductivity or Seebeck coefficient.", "The values without an axis are for grains of all orientations side by side.", "While one sign of carrier conducts, the coefficient depends on how the relaxation time changes with energy, and not on its length. The second set of values has scattering in proportion to the density of states, which in doped crystals missed measurements by more, nearly always falling short, and sometimes had the wrong sign.", "Doping only moves the Fermi level in the static crystal's bands, which is crude at 10²¹ per cm³. Phonon drag and polarons are left out, and whether the crystal can be so doped or so heated isn't calculated.", "The remaining notes are on the crystal's structure and ground state.", "r²SCAN puts Cu's and Ag's filled d levels too high, so such a compound's gap is typically 0.6 to 1.1 eV too narrow, and can close."], "caution": "Some of these results are doubtful; see the notes after them.", "structure": {"cell": {"a": 7.811, "b": 7.832, "c": 10.548}, "sites": [["Cu", "8b", 0.25, 0.25, 0], ["Mg", "4a", 0, 0, 0.2234], ["Si", "4a", 0, 0, 0.7328], ["Se", "8c", 0, 0.2318, 0.864], ["S", "8d", 0.2214, 0, 0.6101]], "relaxed_in": "r²SCAN", "starting_structure": "a calculated one from the Open Quantum Materials Database"}, "values": {"net_doping_per_cm3": [1e+18, 1e+19, 1e+20, 1e+21], "seebeck_coefficient_microvolt_per_K": {"300 K": [582, 386, 209, 108], "600 K": [731, 533, 341, 176], "900 K": [799, 600, 404, 218]}, "seebeck_coefficient_with_scattering_by_density_of_states_microvolt_per_K": {"300 K": [482, 288, 117, 13], "600 K": [609, 412, 221, 74], "900 K": [689, 493, 298, 130]}, "seebeck_coefficient_by_axis_microvolt_per_K": {"a": {"300 K": [576, 382, 211, 118], "600 K": [735, 538, 345, 176], "900 K": [794, 596, 399, 210]}, "b": {"300 K": [611, 413, 223, 104], "600 K": [744, 546, 352, 186], "900 K": [817, 619, 422, 237]}, "c": {"300 K": [568, 372, 191, 85], "600 K": [705, 508, 315, 158], "900 K": [783, 585, 389, 209]}}, "conductivity_over_relaxation_time_1e18_per_ohm_m_s": {"300 K": [0.026, 0.26, 2.5, 20], "600 K": [0.02, 0.2, 2.0, 17], "900 K": [0.016, 0.16, 1.6, 15]}, "conductivity_over_relaxation_time_by_axis_1e18_per_ohm_m_s": {"a": {"300 K": [0.04, 0.4, 3.7, 31], "600 K": [0.031, 0.31, 3.1, 28], "900 K": [0.025, 0.25, 2.5, 23]}, "b": {"300 K": [0.018, 0.18, 1.9, 16], "600 K": [0.016, 0.16, 1.6, 14], "900 K": [0.014, 0.14, 1.4, 13]}, "c": {"300 K": [0.021, 0.21, 1.9, 12], "600 K": [0.013, 0.13, 1.3, 9.9], "900 K": [0.0098, 0.098, 0.96, 8.4]}}, "undoped_seebeck_coefficient_microvolt_per_K": {"900 K": -629}, "undoped_seebeck_coefficient_with_scattering_by_density_of_states_microvolt_per_K": {"900 K": -903}, "undoped_seebeck_coefficient_by_axis_microvolt_per_K": {"a": {"900 K": -522}, "b": {"900 K": -650}, "c": {"900 K": -750}}, "undoped_conductivity_over_relaxation_time_1e18_per_ohm_m_s": {"900 K": 0.00026}, "undoped_conductivity_over_relaxation_time_by_axis_1e18_per_ohm_m_s": {"a": {"900 K": 0.00031}, "b": {"900 K": 0.00024}, "c": {"900 K": 0.00023}}, "undoped_carriers_of_each_sign_per_cm3": {"900 K": 2500000000000000.0}, "fermi_level_below_the_valence_band_top_eV": {"300 K": [-0.1, -0.04, 0.03, 0.14], "600 K": [-0.28, -0.17, -0.04, 0.1], "900 K": [-0.5, -0.32, -0.14, 0.05]}, "conductivity_mass_in_electron_masses": {"300 K": [1.1, 1.1, 1.1, 1.4], "600 K": [1.4, 1.4, 1.4, 1.6], "900 K": [1.7, 1.7, 1.7, 1.9]}, "seebeck_mass_in_electron_masses": {"300 K": [2.0, 2.0, 2.2, 3.9], "600 K": [3.1, 3.2, 3.3, 3.9], "900 K": [3.5, 3.5, 3.6, 3.7]}, "highest_power_factor_over_relaxation_time_1e10_W_per_m_K2_s": {"300 K": 23, "600 K": 53, "900 K": 70}, "doping_at_that_power_factor_per_cm3": {"300 K": 1e+21, "600 K": 1e+21, "900 K": 1e+21}, "seebeck_coefficient_at_that_power_factor_microvolt_per_K": {"300 K": 108, "600 K": 176, "900 K": 218}, "gap_of_these_bands_eV": 1.66}, "ground_state": {"method": "r²SCAN", "program": "dft", "energy_above_hull_meV_per_atom": 25, "magnetic_order": "none"}, "notes_on_the_results": {"notes": ["The bands have a gap of 1.66 eV, against a gap of 1.67 eV without spin–orbit coupling.", "Within 0.3 eV of their top, the valence bands have maxima at Γ (one valley), at Γ (one valley, 0.02 eV lower), at the zone-boundary point k = (1, 0, 0) (one valley, 0.11 eV lower), at the zone-boundary point k = (0, 1, 0) (one valley, 0.14 eV lower) and further off at other points. Here k is in the reciprocal axes of the conventional cell. Valleys with a barrier of under 15 meV between them count as one.", "The undoped values hang on the gap, and the coefficient above all on the assumption that electrons and holes have the same relaxation time. At 900 K they hold only for a perfect crystal, since a real one's defects can outnumber so few carriers. At 900 K the coefficient can be tens of μV/K off, since the sums count no state over 18 kT from the Fermi level. At 300 and 600 K the gap is too wide for the sums to give them.", "The highest power factor is sought among the dopings of 10¹⁷ to 10²¹ per cm³ that give the coefficient the carriers' own sign, and leave the Fermi level within 0.5 eV of the gap. At 300, 600 and 900 K it is still rising at one of those limits."], "on_the_method": {"known_error": "In our only tests with gaps over 1 eV in r²SCAN, on three oxides and TiCoSb, whose gaps reach 2.2 eV, it fell short of all 14 measured coefficients, typically by a third."}}, "run_times": {"this_property": ["r²SCAN+SOC single point with band energies, 3 runs (8 atoms, 4×4×4 k-mesh): from 20 s (bands at 48 k-points) to 42 s (bands at 182 k-points) on 16 vCPUs (AMD EPYC), summing to 85 s.", "BoltzTraP2, band interpolation and Boltzmann transport (8 atoms, 16 bands, 283 irreducible k-points): 6 s on 4 vCPUs (AMD EPYC).", "BoltzTraP2, band interpolation and search for valleys (8 atoms, 16 bands, 283 irreducible k-points): 2 s on 4 vCPUs (AMD EPYC).", "Together these used 23 vCPU-minutes."]}}